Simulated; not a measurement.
{"formula": "ScTi2VO6", "space_group": "P1", "property": "lattice thermal conductivity", "of": {"temperature_K": 600}, "method": {"name": "the phonons' Boltzmann equation with three-phonon, four-phonon and isotope scattering but none by spins, and wave-like tunnelling between branches, on forces from r²SCAN+U", "program": "The DFT code, phono3py 4.13 and FourPhonon 1.3, with our own scripts for the force constants", "known_error": "Our test against measurement left out runs that failed such a check."}, "notes": ["The crystal is taken as perfectly ordered, and any mixing of its elements on one kind of site, as in a solid solution, would usually lower the conductivity, and greatly if their masses differ widely.", "The forces are those of the antiferromagnetic state that was calculated, at 0 K. Heat that the spins carry is left out, and so is their scattering of phonons. That scattering would lower the lattice's part, above all where the spins are disordered. In our test at 300 K, MnF₂, MnO and MnTe, and NiO and Fe₂O₃ with a U, came out at 0.7 to 1.4 times their measured conductivities, but Cr₂O₃ at 3.4 times.", "An element's sites are numbered in the order in which the structure lists them.", "Wavevectors q are in the reciprocal axes of the conventional cell.", "The remaining notes are on the crystal's structure and ground state.", "In our tests on oxides, the gap in r²SCAN with a U missed measured ones by 0.5 eV on average, and was about as often too wide as too narrow.", "r²SCAN+U can choose the wrong magnetic order, or give one to a crystal that really has none.", "With a U, an order of the d orbitals can distort a crystal far more than it really does."], "caution": "Some of these results are doubtful; see the notes after them.", "structure": {"cell": {"a": 5.166, "b": 5.179, "c": 5.53, "alpha": 90.71, "beta": 117.22, "gamma": 119.69}, "sites": [["Sc", "1a", 0, 0, 0], ["Ti", "1a", 0.5776, 0.2913, 0.8607], ["Ti", "1a", 0.5817, 0.7907, 0.3739], ["V", "1a", 0.9848, 0.4976, 0.4704], ["O", "1a", 0.0794, 0.6809, 0.1611], ["O", "1a", 0.1118, 0.9306, 0.6773], ["O", "1a", 0.4867, 0.413, 0.1723], ["O", "1a", 0.4943, 0.5755, 0.6814], ["O", "1a", 0.7537, 0.1814, 0.6718], ["O", "1a", 0.7617, 0.0898, 0.164]], "relaxed_in": "r²SCAN+U (U = 1.4 eV on Ti and 1 eV on V)", "starting_structure": "a calculated one from the Alexandria database"}, "values": {"conductivity_W_per_m_K": null}, "ground_state": {"method": "r²SCAN+U", "program": "dft", "energy_above_hull_meV_per_atom": 26, "magnetic_order": "antiferromagnetic"}, "notes_on_the_results": {"notes": ["The conductivity isn't settled, since the fitted force constants miss the cubic forces by 28.5%, where the limit is 25%. That is a failure of the fit, which in a magnet or a metal can come of the electrons changing their state as the atoms move.", "The solution itself came to 5.41 W/(m K), as a mean over directions. That and the figures below may be far off, and count as no values. The force constants were fitted to the forces in 142 randomly displaced supercells, with Born charges found by perturbation theory with PBEsol+U, on the crystal as relaxed in that, with a U of 4 eV on Ti and 2.4 eV on V.", "By direction, the solution came to 5.29 W/(m K) along a, 5.63 along b and 5.14 along c, and its principal values are 5.04, 5.50 and 5.70. The lowest lies 25° from c.", "The heat capacity is 3.54 MJ/(m³ K). In displacements as large as classical thermal motion's, the cubic forces are 23% of the harmonic ones. The strongest bonds set that figure, which says little of a loosely held atom. Over all the modes, most of which carry little heat, the phonons' widths are on average 3.4% of their frequencies. Four-phonon collisions make 6% of the scattering of those that carry the heat.", "Half of the heat is carried by phonons below 98 cm⁻¹, and nine tenths below 242, in a spectrum that reaches 682. Half is carried by free paths of over 15 nm, in modes that hold 0.83% of the heat capacity. Half is carried by phonons that are faster than 4.1 km/s, and half by those that live longer than 3.3 ps. These medians follow whichever modes still carry the heat, so more scattering can raise them.", "By frequency, in steps of 50 cm⁻¹ from zero, the shares of the heat are 14, 37, 24, 9, 6 and 4%, with 5% above 300. By branch, counted from the lowest at each wavevector, the first 6 carry 25, 26, 30, 3, 2 and 2%, and the other 24 together 12%.", "These are the 8 modes with the largest shares of the heat on this mesh of 1,089 wavevectors, each with its number of equivalent wavevectors, its frequency, speed and lifetime, and their joint share: branch 3 at q = (1/11, −1/11, 0), ×2, 60 cm⁻¹, 8.3 km/s, 15 ps, 2.7%; branch 3 at q = (0, 1/11, 0), ×2, 62 cm⁻¹, 8.5 km/s, 14 ps, 2.6%; branch 3 at q = (0, 0, 1/9), ×2, 60 cm⁻¹, 7.5 km/s, 16 ps, 2.5%; branch 3 at q = (1/11, 0, −1/9), ×2, 61 cm⁻¹, 7.9 km/s, 13 ps, 2.2%; branch 2 at q = (1/11, 0, 0), ×2, 35 cm⁻¹, 4.2 km/s, 32 ps, 1.4%; branch 1 at q = (1/11, 0, 0), ×2, 31 cm⁻¹, 4.1 km/s, 30 ps, 1.3%; branch 3 at q = (1/11, 0, 0), ×2, 67 cm⁻¹, 8.2 km/s, 7.1 ps, 1.2%; branch 2 at q = (0, 1/11, −1/9), ×2, 39 cm⁻¹, 4.3 km/s, 24 ps, 1.1%. The modes nearest Γ also stand for the longer waves that the mesh misses, so their shares, and those of the lowest frequencies, depend on the mesh.", "It would be 5% higher without four-phonon scattering, the same with one isotope of each element, and the same by relaxation times. Tunnelling between modes gives 14% of it, or 0.74 W/(m K), which is left out of the shares of the heat above. Our own correction for the longest sound waves, which phono3py's mesh samples poorly, gives 11% of the conductivity. In grains of 100 nm, whose walls scatter every phonon, it is 4.34 W/(m K), or 80% as much. That includes 0.74 W/(m K) of tunnelling, which was calculated again with the walls' scattering added to the modes' widths. Of the heat in those grains, tunnelling aside, half is carried below 114 cm⁻¹ and nine tenths below 260, and the lowest three branches carry 76%. With tunnelling, the conductivity within such a grain is 4.25 W/(m K) along a, 4.50 along b and 4.18 along c. Tunnelling isn't calculated again for the mean values without four-phonon scattering and with one isotope of each element, but is held at 0.74 W/(m K).", "By the fitted force constants, the lowest optical mode at Γ is 212 cm⁻¹, with 39% of its kinetic energy on Sc, 31% on Ti (18% on Ti2 and 13% on Ti1) and 23% on V; and the lowest mode of the waves that double the cell, at q = (1/2, 0, 0), is 130 cm⁻¹, moving the atoms mostly along c, with 31% of its kinetic energy on O, 27% on Sc, 26% on Ti (16% on Ti2) and 17% on V. A mode can be low because its atoms are heavy, so these shares needn't show which atom is held most loosely.", "A separate calculation of its harmonic spectrum, by frozen waves, found no imaginary mode at its own wavevectors.", "The remaining notes are on the crystal's structure and ground state.", "The crystal's relaxation began in space group R3 with 10 atoms in the primitive cell, and didn't keep that symmetry."]}, "run_times": {"this_property": ["Drawing of randomly displaced supercells: 3 s on 4 vCPUs (AMD EPYC).", "r²SCAN+U single point, 146 runs (spin-polarised): from 43 s (60 atoms, 12 k-points) to 9.3 min (100 atoms, 8 k-points) on 16 vCPUs, summing to 4.4 h.", "PBEsol+U single point, 4 runs (20 atoms, spin-polarised): from 11 s (24 k-points, light settings) to 49 s (48 k-points) on 4 vCPUs (AMD EPYC), summing to 1.7 min.", "PBEsol+U single point (20 atoms, 192 k-points, spin-polarised): 37 s on 16 vCPUs (AMD EPYC).", "PBEsol+U search for the lowest filling of the orbitals, 2 runs (20 atoms, 12 k-points, spin-polarised, light settings): 13 to 52 s each on 4 vCPUs (AMD EPYC).", "PBEsol+U relaxation (20 atoms, 48 k-points, spin-polarised, 7 steps): 24 s on 16 vCPUs (AMD EPYC).", "PBEsol+U single point with band energies, 3 runs (20 atoms, 192 k-points, spin-polarised): from 26 s (bands at 30 k-points) to 42 s (bands at 132 k-points) on 16 vCPUs (AMD EPYC), summing to 1.8 min.", "PBEsol+U DFPT permittivity and Born charges with their ground state (20 atoms, 96 k-points, 192-point k-mesh for the field's response in a reduced basis, spin-polarised): 7.3 min on 16 vCPUs (AMD EPYC).", "phono3py and FourPhonon, phonon Boltzmann transport with three-phonon scattering and randomly sampled four-phonon processes, after a fit of force constants to given forces (10 atoms, 1,089 three-phonon q-points): 21 min on 16 vCPUs (AMD EPYC).", "Together these used 79 vCPU-hours."]}}